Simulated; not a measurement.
{"formula": "In2Te5", "space_group": "C2/m", "property": "refractive index and optical absorption", "method": {"name": "r²SCAN+rVV10 by independent particles, moved to HSE06's gap, without excitons, local fields, phonons or spin–orbit coupling", "program": "dft", "known_error": "In our tests on 54 crystals with direct gaps over 1.2 eV, it missed the refractive index measured below the gap by 3% on average, while Abbe numbers were about a quarter too high, and absorption near the edge was often only half the measured."}, "notes": ["Local fields would lower the index and the absorption most for light polarised perpendicular to its layers. In our tests on four layered semiconductors, that index less the one within the layers was 0.2 to 0.6 too high, so a large birefringence may be half the real one, and a small one many times too small or of the wrong sign. If p, d or f levels of Te form a band edge, spin–orbit coupling mixes them, which can brighten a weak or forbidden transition, though not one that parity forbids, and can shrink the spread between polarisations.", "The onsets share the error of HSE06's gap. In our tests on 150 semiconductors to which it gave 1 to 4 eV, HSE06 missed the measured gap by 0.3 eV on average, and was up to about 1 eV too narrow in ionic ones.", "Coordinates of k are in the reciprocal axes of the conventional cell.", "The remaining notes are on the crystal's structure and ground state.", "Without spin–orbit coupling, a narrow gap in r²SCAN+rVV10 of a compound of Sb, Te, Hg or Tl can be too wide as well as too narrow."], "caution": "Some of these results are doubtful; see the notes after them.", "values": {"refractive_index_at_long_wavelengths": 3.56, "electronic_permittivity": 12.7, "refractive_index_at_589_nm": 5.11, "refractive_index_at_589_nm_by_polarisation": {"at 60° from c": 3.71, "at 25° from a": 5.04, "along b": 6.28}, "birefringence_at_long_wavelengths": 0.854, "birefringence_at_589_nm": 2.572, "abbe_number": null, "onset_of_direct_absorption_at_1_per_μm_eV": 1.64, "onset_above_band_gap_eV": 0.54, "onset_of_direct_absorption_at_10_per_μm_eV": 1.92, "direct_absorption_at_589_nm_per_μm": 23, "efficiency_of_an_ideal_solar_cell_0.5_μm_thick_by_direct_absorption_percent": 17.8}, "structure": {"cell": {"a": 13.619, "b": 4.325, "c": 9.984, "beta": 124.38}, "sites": [["In", "4i", 0.3837, 0, 0.6017], ["Te", "2a", 0, 0, 0], ["Te", "4i", 0.1795, 0, 0.6185], ["Te", "4i", 0.3996, 0, 0.1051]], "relaxed_in": "r²SCAN+rVV10", "starting_structure": "a calculated one from the Alexandria database"}, "ground_state": {"method": "r²SCAN+rVV10", "program": "dft", "energy_above_hull_meV_per_atom": 0, "magnetic_order": "none"}, "notes_on_the_results": {"notes": ["Every transition is moved up by 0.32 eV, which makes the least direct gap 1.59 eV, as in HSE06. The band gap in HSE06 is 1.10 eV, and without phonons nothing is absorbed between the two.", "The transition across r²SCAN+rVV10's least direct gap, at a point near k = (0.91, 0, −0.31), is weak: its Kane energy 2|p|²/m is 0.20 eV, as a mean over polarisations. The first transition at that point whose mean Kane energy is 1 eV or more lies 0.39 eV higher.", "Some polarisation reaches 1 per μm at 1.62 eV, and at 1.79 eV all of them do, a spread of 0.17 eV. The first polarisation lies at 19° from a and the last at 57° from c, 87° apart.", "Up to 9 eV, the mean ε₂, smoothed, has a peak of 21 at 2.5 eV.", "Light of 589 nm lies above the direct gap, so the index there is the real part of a complex one, which we haven't tested and which can change fast with the wavelength. The mean index doesn't rise from 656 nm to 486, where it is 4.91 and 4.12, so it has no Abbe number.", "Sunlight (AM1.5G) offers 44.1 mA/cm² above the band gap of 1.10 eV, of which a film 500 nm thick on a mirror, with no reflection at its front, absorbs 24.3 by direct transitions. With only the radiative loss of a perfect absorber with that gap, a film's efficiency would be 17.8%. With so indirect a gap a real film also absorbs with a phonon's help, as silicon does, and could be far more efficient.", "Spin–orbit coupling, which is left out, narrows the least direct gap by 0.23 eV, and may move the onsets by as much."]}, "run_times": {"this_property": ["HSE06 single point with band energies (7 atoms, 81 k-points, bands at 9 k-points): 30 s on 16 vCPUs (AMD EPYC).", "r²SCAN+rVV10 single point with independent-particle optics, 2 runs (7 atoms, 144 k-points): 29 s (1 k-point for the optics, 13 empty bands) and 14 min (42 empty bands) on 4 vCPUs (AMD EPYC).", "Together these used 68 vCPU-minutes."]}}